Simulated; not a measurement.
{"formula": "SbAs2P", "space_group": "P4mm", "property": "Mössbauer parameters", "of": {"nucleus": "121Sb"}, "method": {"name": "r²SCAN", "program": "dft", "known_error": "In our tests its isomer shifts missed 16 measured ones by 0.5 mm/s on average, and its quadrupole couplings missed 83 measured ones of various elements, three of them Sb's, by 10% in the median."}, "notes": ["The parameters are for atoms at rest. Velocities are for the γ ray of 37.13 keV. The coupling is eQVzz, for the ground level's tabulated quadrupole moment Q of −543 mb (Stone, IAEA, INDC(NDS)-0833, 2021).", "The isomer shift is against InSb, from the density at the nucleus by a straight line that is fitted to the measured shifts of 16 sites. In our tests that line put InSb itself at +0.47 mm/s, and not at zero. How well it ranks similar crystals hasn't been tested.", "Spin–orbit coupling is left out, which can move the gradients at and beside Sb. In our tests it moved some heavy elements' by next to nothing, and Bi's in Bi₂Se₃ by over half."], "structure": {"cell": {"a": 3.928, "c": 5.739}, "sites": [["Sb", "1a", 0, 0, 0], ["As", "1a", 0, 0, 0.4613], ["As", "1b", 0.5, 0.5, 0.5196], ["P", "1b", 0.5, 0.5, 0.9273]], "relaxed_in": "r²SCAN", "starting_structure": "a calculated one from the Alexandria database"}, "values": {"sites": {"Sb": {"isomer_shift_mm_per_s": -3.61, "quadrupole_coupling_mm_per_s": 3.57, "Vzz_1e21_V_per_m2": -8.14, "asymmetry": 0, "Vzz_axis": "along c (towards a neighbouring As)"}}}, "ground_state": {"method": "r²SCAN", "program": "dft", "energy_above_hull_meV_per_atom": 119, "magnetic_order": "none"}, "notes_on_the_results": {"notes": ["By Löwdin's projections, Sb's valence shell holds 1.76 s and 2.83 p electrons, of which the p orbital along the axis of Vzz holds 0.96 electrons, and the two across it 0.93 each on average. These counts move charge from anions to cations, so they compare only between sites with like neighbours, and to about 0.03 electron. In our tests an imbalance of under 0.2 electron followed the gradient poorly. In a few test crystals an s electron was worth about −19 mm/s of shift, and a p electron +1."]}, "run_times": {"this_property": ["r²SCAN single point with electric field gradients (4 atoms, 11,200 k-points): 20 s on 16 vCPUs (Intel Xeon).", "r²SCAN single point with electric field gradients (4 atoms, 4,356 k-points): 27 s on 4 vCPUs (Intel Xeon).", "r²SCAN single point (4 atoms, 2,304 k-points): 23 s on 4 vCPUs (Intel Xeon).", "Together these used 8.7 vCPU-minutes."]}}